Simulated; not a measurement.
{"formula": "Ba2AlUS6", "space_group": "Fm-3m", "property": "relaxed structure and formation energy", "method": {"name": "r²SCAN", "program": "dft", "known_error": "On compounds of Pa to Cm in our tests, with or without rVV10, it missed over 50 measured formation enthalpies by 0.07 to 0.08 eV per atom and 147 volumes by 2.2% on average. Its competing phases and elements may have used any of our builds. Put on one zero, their energies agreed within 0.13 meV per atom in nine of ten, but about one magnetic run in fifty ended in another state."}, "notes": ["A learned potential took the relaxation's first steps, and DFT finished it. No distortion of lower symmetry was looked for, except any that an order of spins or orbitals brings, so the crystal may be unstable against one.", "The values with spin–orbit coupling rest on a further run, with no atom moved and the spins started along c. All the others leave it out. With Pa to Cm we haven't tested the coupling's effect on the formation energy against measurement, and it can differ much between functionals and between programs.", "The hull is built from a list of measured and predicted phases of these elements, in the same method. Most of those were relaxed by a learned potential and then loosely by DFT, which in a few left the potential's cell as it was.", "In our tests the cohesive energies of Th to Cm missed by up to 1 eV per atom.", "The formation energy is relative to bcc Ba, fcc Al, α-U and orthorhombic S₈.", "Our list of phases has no other structure of this formula, so none was compared.", "A partly filled 5f shell has several states in r²SCAN, and a calculation can end in one that is up to 0.1 eV per atom above the lowest, with another gap and another ranking of the magnetic orders.", "The moments on uranium are the spins alone, without the orbital moment, which opposes the spin and is usually as large or larger. The real moments on uranium, and their order, may be quite different, or they may vanish.", "Uranium has no stable isotope, so this crystal is radioactive.", "Its gap is called direct or indirect in the zone of the magnetic cell, which is twice as large as the crystal's primitive cell and folds its bands. r²SCAN puts the filled 5f levels of uranium too high and the empty ones too low, so the real gap may be much wider than r²SCAN's.", "r²SCAN can choose the wrong magnetic order, or give one to a crystal that really has none."], "structure": {"cell": {"a": 9.933}, "sites": [["Ba", "8c", 0.25, 0.25, 0.25], ["Al", "4a", 0, 0, 0], ["U", "4b", 0.5, 0.5, 0.5], ["S", "24e", 0.2409, 0, 0]], "relaxed_in": "r²SCAN", "before_relaxation": {"source": "a calculated one from the Alexandria database", "space_group": "Fm-3m", "cell": {"a": 9.968}, "sites": [["Ba", "8c", 0.25, 0.25, 0.25], ["Al", "4a", 0, 0, 0], ["U", "4b", 0.5, 0.5, 0.5], ["S", "24e", 0.2411, 0, 0]]}}, "values": {"formation_energy_eV_per_atom": -1.901, "energy_above_hull_meV_per_atom": 31, "cohesive_energy_eV_per_atom": 4.99, "band_gap_eV": 0.94, "gap_is_direct": false, "least_direct_gap_eV": 1.19, "density_g_per_cm3": 4.96, "volume_Å3_per_atom": 24.5, "magnetic_order": "antiferromagnetic", "kind_of_order_is_decided_in_this_method": true, "net_moment_μB_per_formula_unit": 0.0, "formation_energy_with_spin_orbit_eV_per_atom": -1.909, "band_gap_with_spin_orbit_eV": 0.91, "dimensions_of_bonding": 3, "is_polar": false, "nearest_neighbours_Å": {"Al–S": 2.39, "U–S": 2.57, "Ba–S": 3.51}, "neighbours": {"Ba": "12 S at 3.51 Å [BaS₁₂ cuboctahedron]", "Al": "6 S at 2.39 Å [AlS₆ octahedron]", "U": "6 S at 2.57 Å [US₆ octahedron]", "S": "1 Al at 2.39 Å, 1 U at 2.57 Å and 4 Ba at 3.51 Å"}, "lowest_mixture_of_other_formulas": [{"formula": "Ba2AlS4", "space_group": "P-1", "share_of_atoms": 0.389, "formation_energy_eV_per_atom": -1.951, "structure_is_by_analogy": true}, {"formula": "BaU2S5", "space_group": "P2_1/c", "share_of_atoms": 0.356, "formation_energy_eV_per_atom": -2.042, "structure_is_from": "the Materials Project"}, {"formula": "BaAl2S4", "space_group": "Cccm", "share_of_atoms": 0.156, "formation_energy_eV_per_atom": -1.736, "structure_is_by_analogy": true}, {"formula": "Ba2US6", "space_group": "P4_2/nmc", "share_of_atoms": 0.1, "formation_energy_eV_per_atom": -1.771, "structure_is_from": "the Materials Project"}], "energy_above_that_mixture_meV_per_atom": 31}, "notes_on_the_results": {"notes": ["Through its 12 S, Ba shares faces with 6 Ba, 4 Al and 4 U, and corners with 12 Ba. Through its 6 S, Al shares faces with 8 Ba, and corners with 6 U. Through its 6 S, U shares faces with 8 Ba, and corners with 6 Al."]}, "run_times": {"relaxation_and_ground_state": ["The learned potential PET-OMat, first guess at the structure, which DFT may not use (10 atoms): 7 s on 4 vCPUs (AMD EPYC).", "r²SCAN single point, 6 runs: from 7 s (10 atoms, 4×4×4 k-mesh, light settings) to 24 s (20 atoms, 32 k-points, spin-polarised, light settings) on 4 vCPUs (Intel Xeon), summing to 1.7 min.", "r²SCAN single point (20 atoms, 108 k-points, spin-polarised): 22 s on 16 vCPUs (Intel Xeon).", "r²SCAN relaxation (10 atoms, 5×5×5 k-mesh, spin-polarised, 5 steps): 13 s on 16 vCPUs (AMD EPYC).", "r²SCAN single point with band energies, 3 runs (20 atoms, spin-polarised): from 18 s (108 k-points, bands at 11 k-points) to 33 s (108 k-points, bands at 39 k-points) on 16 vCPUs, summing to 71 s.", "r²SCAN+SOC single point with band energies (20 atoms, 36 k-points, bands at 9 k-points): 67 s on 16 vCPUs (Intel Xeon).", "Together these used 53 vCPU-minutes."]}}